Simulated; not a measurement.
{"formula": "Sr2BiV3O11", "space_group": "P-1", "property": "electric field gradients and quadrupole couplings", "method": {"name": "r²SCAN", "program": "dft", "known_error": "In our tests on 74 crystals, 83 quadrupole couplings of various elements lay typically 10% from the measured ones, and within 25% four times in five, though small ones can be far off."}, "notes": ["The gradients are for atoms at rest. Vzz is the tensor's principal value of largest size. A coupling is the size of eQVzz/h, for the isotope's tabulated quadrupole moment Q (Stone, IAEA, INDC(NDS)-0833, 2021, and for Bi arXiv:2503.19488). A site's number counts its element's sites in the structure's order. The gradients are calculated with harder PAW data than usual, which can change the gradients at elements other than Bi by about a tenth.", "Spin–orbit coupling is left out, which can move the gradients at and beside Bi. In our tests it moved some heavy elements' by next to nothing, and Bi's in Bi₂Se₃ by over half."], "caution": "Some of these results are doubtful; see the notes after them.", "values": {"sites": {"Sr1": {"Vzz_1e21_V_per_m2": 6.19, "asymmetry": 0.67, "isotope": "87Sr", "quadrupole_coupling_size_MHz": 45.7, "highest_NQR_line_MHz": 7.33}, "Sr2": {"Vzz_1e21_V_per_m2": 7.75, "asymmetry": 0.86, "isotope": "87Sr", "quadrupole_coupling_size_MHz": 57.2, "highest_NQR_line_MHz": 8.93}, "Bi": {"Vzz_1e21_V_per_m2": -11.4, "asymmetry": 0.29, "Vzz_axis": "at 16° to its shortest bond (to O)", "isotope": "209Bi", "quadrupole_coupling_size_MHz": 116, "highest_NQR_line_MHz": 19.2}, "V1": {"Vzz_1e21_V_per_m2": 3.39, "asymmetry": 0.95, "isotope": "51V", "quadrupole_coupling_size_MHz": 4.26, "highest_NQR_line_MHz": 0.823}, "V2": {"Vzz_1e21_V_per_m2": -4.24, "asymmetry": 0.96, "isotope": "51V", "quadrupole_coupling_size_MHz": 5.33, "highest_NQR_line_MHz": 1.03}, "V3": {"Vzz_1e21_V_per_m2": 3.88, "asymmetry": 0.71, "isotope": "51V", "quadrupole_coupling_size_MHz": 4.88, "highest_NQR_line_MHz": 0.988}, "O1": {"Vzz_1e21_V_per_m2": -2.66, "asymmetry": 0.72, "isotope": "17O", "quadrupole_coupling_size_MHz": 1.65, "highest_NQR_line_MHz": 0.456}, "O2": {"Vzz_1e21_V_per_m2": -1.56, "asymmetry": 0.45, "isotope": "17O", "quadrupole_coupling_size_MHz": 0.968, "highest_NQR_line_MHz": 0.28}, "O3": {"Vzz_1e21_V_per_m2": 1.59, "asymmetry": 0.61, "isotope": "17O", "quadrupole_coupling_size_MHz": 0.985, "highest_NQR_line_MHz": 0.278}, "O4": {"Vzz_1e21_V_per_m2": -2.19, "asymmetry": 0.52, "isotope": "17O", "quadrupole_coupling_size_MHz": 1.36, "highest_NQR_line_MHz": 0.388}, "O5": {"Vzz_1e21_V_per_m2": -1.31, "asymmetry": 0.35, "isotope": "17O", "quadrupole_coupling_size_MHz": 0.811, "highest_NQR_line_MHz": 0.238}, "O6": {"Vzz_1e21_V_per_m2": -2.7, "asymmetry": 0.27, "isotope": "17O", "quadrupole_coupling_size_MHz": 1.67, "highest_NQR_line_MHz": 0.494}, "O7": {"Vzz_1e21_V_per_m2": 5.01, "asymmetry": 0.7, "isotope": "17O", "quadrupole_coupling_size_MHz": 3.1, "highest_NQR_line_MHz": 0.862}, "O8": {"Vzz_1e21_V_per_m2": 2.99, "asymmetry": 0.78, "isotope": "17O", "quadrupole_coupling_size_MHz": 1.85, "highest_NQR_line_MHz": 0.507}, "O9": {"Vzz_1e21_V_per_m2": 4.51, "asymmetry": 0.79, "isotope": "17O", "quadrupole_coupling_size_MHz": 2.79, "highest_NQR_line_MHz": 0.764}, "O10": {"Vzz_1e21_V_per_m2": 3.18, "asymmetry": 0.72, "isotope": "17O", "quadrupole_coupling_size_MHz": 1.97, "highest_NQR_line_MHz": 0.546}, "O11": {"Vzz_1e21_V_per_m2": 1.88, "asymmetry": 0.95, "isotope": "17O", "quadrupole_coupling_size_MHz": 1.16, "highest_NQR_line_MHz": 0.31}}}, "structure": {"cell": {"a": 6.984, "b": 7.009, "c": 10.225, "alpha": 98.87, "beta": 95.76, "gamma": 92.54}, "sites": [["Sr", "2i", 0.147, 0.2543, 0.4761], ["Sr", "2i", 0.1583, 0.6079, 0.8646], ["Bi", "2i", 0.3468, 0.076, 0.1406], ["V", "2i", 0.1392, 0.1114, 0.8351], ["V", "2i", 0.3423, 0.7634, 0.5391], ["V", "2i", 0.3683, 0.5769, 0.237], ["O", "2i", 0.0451, 0.0578, 0.2327], ["O", "2i", 0.084, 0.2584, 0.9726], ["O", "2i", 0.1634, 0.4655, 0.2633], ["O", "2i", 0.1861, 0.9139, 0.489], ["O", "2i", 0.2002, 0.2576, 0.7301], ["O", "2i", 0.1998, 0.6041, 0.5986], ["O", "2i", 0.3276, 0.7493, 0.1375], ["O", "2i", 0.3285, 0.9719, 0.8927], ["O", "2i", 0.4686, 0.1264, 0.3506], ["O", "2i", 0.4734, 0.6596, 0.4055], ["O", "2i", 0.4926, 0.4026, 0.1561]], "relaxed_in": "r²SCAN", "starting_structure": "a calculated one from the Materials Project"}, "ground_state": {"method": "r²SCAN", "program": "dft", "energy_above_hull_meV_per_atom": 0, "magnetic_order": "none"}, "notes_on_the_results": {"notes": ["By Löwdin's projections, Bi's p orbital along the axis of Vzz holds 0.51 electrons, and the two across it 0.49 each on average. These counts move charge from anions to cations, so they compare only between sites with like neighbours, and to about 0.03 electron. In our tests an imbalance of under 0.2 electron followed the gradient poorly.", "Where the asymmetry is near 1, Vzz's sign and axis say little.", "The remaining notes are on the crystal's structure and ground state.", "Without spin–orbit coupling, a wide gap in r²SCAN of an oxide of Bi is typically within about 10% of the measured edge of absorption."]}, "run_times": {"this_property": ["r²SCAN single point with electric field gradients (34 atoms, 96 k-points, 800 eV cutoff): 68 s on 16 vCPUs (AMD EPYC).", "r²SCAN single point (34 atoms, 96 k-points): 50 s on 16 vCPUs (AMD EPYC).", "Together these used 31 vCPU-minutes."]}}